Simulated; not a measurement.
{"film": "borosilicate glass with four B to 15 Si", "guest": "Ge", "method": "Plane-wave PAW DFT in our DFT code, at Γ, in fixed periodic cells with one added atom of the guest. Many starts were proposed by a learned potential, and r²SCAN found every structure here, with a cutoff of 330 eV, coarse grids and a held total spin. Energies are single points at those structures, with a free spin and the program's search for lower electronic states, in r²SCAN, r²SCAN+rVV10 and PBEsol at 570 eV, and in HSE06 and DD-PBE0 at 510 eV. (The cutoffs are smooth, and the program's warnings quote their upper ends, 10% higher.) Another method may prefer another site, spin or path than r²SCAN's. DD-PBE0 is PBE0 with 1/ε∞ of exact exchange, here 0.47. A full shell with a wide gap was tested for a magnetic state only in r²SCAN. There is no spin–orbit coupling, and no thermal or zero-point term. A cell's highest filled and lowest empty Kohn–Sham levels are given where they lie at the guest, shifted for its images, which can put them outside the gap.", "cells": "The film is modelled by 5 periodic cells, with no surface, which were chosen from 12 for a low energy and a wide gap. Each was built from chosen groups, with no dangling bond, by Wooten, Winer and Weaire's bond switching on our own rough springs, at a chosen 2.12 g/cm³, so its chemistry is assumed, and a deposited film has more defects. The learned potential PET-MAD-S 1.6 then relaxed each, with or without a brief anneal, and kept whichever of 40 or more local disturbances lowered it, and r²SCAN+rVV10 relaxed it to zero stress. This record uses 2 of them.", "check_against_measurements": "We found no measured energy of solution or charge level to check these against. Ten ions' bonds in silica, two silicate glasses and As₂Se₃ were a mean of 3.7% from those in X-ray absorption, and mostly too long, which missed our mark of 3%. The measured ions have compensating charges nearby, which these lack, and six are in a glass of another composition.", "known_errors": "Cells scatter by a median 0.14 eV, and in 10 trials another seed's first search moved the stablest energy by a mean of 0.15 eV (each about 6% of a typical one), and at worst by 0.65 eV. In cells four times as large, 9 energies at charge +1 moved by a mean of 0.02 eV (about 1%), 16 at +2 by 0.10 eV (2%), and 10 at higher charges by 0.25 eV (5%), and at worst by 0.53 eV. About a tenth of charged sites have a potential that is centred away from the guest, and can be further off. VASP's r²SCAN, at the same structures, differed from 21 energies of solution by a mean of 0.04 eV (1.5%). A search twice as hard found a site over 0.1 eV lower for 16 of 81 charges, and ended that much higher for 3. Real films have rarer and deeper sites, and other defects, than a few small cells do, and their density may differ.", "film_alone": {"atoms_in_a_cell": {"Si": 30, "B": 8, "O": 72}, "density_g_per_cm3": 2.11, "r²SCAN_permittivity_at_Γ_as_a_median_of_three_cells": {"static": 3.62, "optical": 2.11}, "gap_at_Γ_eV": {"r²SCAN": 6.36, "r²SCAN+rVV10": 6.22, "PBEsol": 5.68, "HSE06": 7.48, "DD-PBE0": 10.54}}, "definitions": "An energy of solution is that of moving one atom from its own crystal (diamond-type Ge, relaxed in each semilocal method on a dense mesh), or from the vacuum, to the lowest site found in a cell. Any electrons go to or from the middle of that method's gap. A real contact sets another Fermi level, and each eV higher adds the charge × 1 eV, so a negative energy needn't mean that the metal dissolves. A charge is the whole cell's, and needn't be the guest's oxidation state. Its images are corrected by Kumagai and Oba's scheme. Charges from 0 to +3 were tried. A learned potential relaxed over 100 starts in a cell, in its voids and its bonds, and at each charge r²SCAN relaxed the lowest few and some others. The guest replaces no atom, so a slow reaction with the film could end lower. A charge has values only if r²SCAN leaves no loose electron, hole or spin in the film in at least half of the cells, though the film's own bonds may take up or give a pair of electrons. A level under 0 or over the gap lies in a band. Two of the film's atoms count as bonded up to 0.33 Å over their covalent radii's sum, unless both are Si, Ge, B or P and they share two or more N, O or C neighbours. A bond is listed as broken or made only if their distance also changes by over 0.5 Å, and a metal's contacts with metals, Si or Ge aren't listed.", "stablest_charge_at_mid-gap": {"r²SCAN": "0", "r²SCAN+rVV10": "0", "PBEsol": "0", "HSE06": "+1", "DD-PBE0": "+1"}, "its_mean_energy_of_solution_eV": {"from_its_crystal": {"r²SCAN": 2.94, "r²SCAN+rVV10": 2.83, "PBEsol": 2.76}, "from_the_free_atom": {"r²SCAN": -0.94, "r²SCAN+rVV10": -1.23, "PBEsol": -1.39, "HSE06": -0.96, "DD-PBE0": -1.26}}, "references'_moments_μB": {"the_free_atom": 2.0}, "mean_charge_levels_over_the_valence_edge_eV": {"r²SCAN": {"+2/+1": 2.09, "+1/0": 3.09}, "r²SCAN+rVV10": {"+2/+1": 2.07, "+1/0": 3.08}, "PBEsol": {"+2/+1": 1.99, "+1/0": 2.6}, "HSE06": {"+2/+1": 3.0, "+1/0": 4.03}, "DD-PBE0": {"+2/+1": 4.79, "+1/0": 6.07}}, "methods_agree_on": {"the_stablest_charge": false, "the_sign_from_its_crystal": true, "the_sign_from_the_free_atom": true}, "by_charge": {"0": {"mean_from_its_crystal_eV": {"r²SCAN": 2.94, "r²SCAN+rVV10": 2.83, "PBEsol": 2.76}, "mean_from_the_free_atom_eV": {"r²SCAN": -0.94, "r²SCAN+rVV10": -1.23, "PBEsol": -1.39, "HSE06": -0.67, "DD-PBE0": -0.46}, "r²SCAN_lowest_sites": {"cell 1": {"from_its_crystal_eV": 2.87, "film's_bonds_changed": {"broken": {"Si–O": 1}}, "neighbours_Å": "O 1.85, O 2.39, Si 2.45", "guest's_Bader_charge_e": 0.86, "cell's_moment_μB": 0, "highest_filled_level": {"over_the_film's_valence_edge_eV": 2.45, "share_on_the_guest": 0.44}, "lowest_empty_level": {"over_the_film's_valence_edge_eV": 5.43, "share_on_the_guest": 0.59}, "atoms_within_3.6_Å_of_the_guest_xyz": "O -0.59 1.62 0.66; O 1.93 0.46 1.33; Si 1.48 1.09 -1.62; B -1.36 2.44 -0.09; O -2.03 1.92 -1.17; O 2.97 0.58 -1.05; O 0.06 0.20 3.25; O -2.08 -1.04 2.33; Si 1.62 0.11 2.92; Si 3.38 0.45 0.51; O 1.51 2.74 -1.55; O 1.25 0.74 -3.21"}, "cell 2": {"from_its_crystal_eV": 3.01, "film's_bonds_changed": {"broken": {"Si–O": 1}}, "neighbours_Å": "O 1.83, Si 2.47", "guest's_Bader_charge_e": 0.89, "cell's_moment_μB": 0, "highest_filled_level": {"over_the_film's_valence_edge_eV": 2.26, "share_on_the_guest": 0.44}, "lowest_empty_level": {"over_the_film's_valence_edge_eV": 5.18, "share_on_the_guest": 0.58}, "atoms_within_3.6_Å_of_the_guest_xyz": "O 1.57 -0.69 0.65; Si 0.78 2.34 -0.10; O 1.14 0.38 -2.27; B 2.86 -0.32 0.45; O -2.87 1.67 0.31; O -1.87 0.87 2.62; O -1.15 1.62 -2.69; O -0.13 -2.58 -2.17; O -0.17 3.17 -1.16; O 0.18 -0.65 3.32; B -0.03 -1.91 2.81; O -1.26 -2.20 2.27; O 3.35 -0.13 -0.81; O 0.70 3.10 1.36; Si -0.01 0.72 -3.40; Si 2.64 -0.33 -2.24; B -1.24 2.72 -1.85; O 2.31 2.63 -0.65"}}}, "+1": {"mean_from_its_crystal_eV": {"r²SCAN": 3.03, "r²SCAN+rVV10": 2.86, "PBEsol": 2.99}, "mean_from_the_free_atom_eV": {"r²SCAN": -0.84, "r²SCAN+rVV10": -1.2, "PBEsol": -1.16, "HSE06": -0.96, "DD-PBE0": -1.26}, "r²SCAN_lowest_sites": {"cell 1": {"from_its_crystal_eV": 3.13, "charge_correction_in_that_eV": 0.43, "film's_bonds_changed": "none", "neighbours_Å": "O 2.12, O 2.27", "guest's_Bader_charge_e": 0.81, "cell's_moment_μB": 1.0, "guest's_Hirshfeld_moment_μB": 0.78, "highest_filled_level": {"over_the_film's_valence_edge_eV": 1.91, "share_on_the_guest": 0.76}, "lowest_empty_level": {"over_the_film's_valence_edge_eV": 3.94, "share_on_the_guest": 0.69}, "atoms_within_3.6_Å_of_the_guest_xyz": "O -1.20 -0.97 -1.45; O -0.88 2.06 -0.35; O 1.10 -2.76 -0.56; B -2.40 -1.60 -1.01; B -0.56 -1.40 -2.67; Si 0.07 2.85 -1.47; O 1.63 -2.11 1.87; O 1.54 2.80 -0.85; O -1.88 1.84 2.07; O -0.04 1.95 -2.78; Si -2.08 2.60 0.66; O -3.35 -0.80 -0.48; Si 0.95 -3.26 0.98"}, "cell 2": {"from_its_crystal_eV": 2.93, "charge_correction_in_that_eV": 0.41, "film's_bonds_changed": "none", "neighbours_Å": "O 2.18, O 2.27", "guest's_Bader_charge_e": 0.8, "cell's_moment_μB": 1.0, "guest's_Hirshfeld_moment_μB": 0.76, "highest_filled_level": {"over_the_film's_valence_edge_eV": 2.5, "share_on_the_guest": 0.74}, "lowest_empty_level": {"over_the_film's_valence_edge_eV": 4.53, "share_on_the_guest": 0.69}, "atoms_within_3.6_Å_of_the_guest_xyz": "O -1.90 0.01 1.08; O 0.71 -1.09 1.86; O -2.33 0.29 -1.14; B -2.81 0.44 0.12; O 0.60 -3.03 0.17; B -1.99 -0.01 2.50; O 2.77 1.57 0.33; B 1.40 -0.37 2.87; O 1.75 0.90 2.64; Si 1.18 -2.69 1.61; O 1.81 1.88 -2.16"}}}, "+2": {"mean_from_its_crystal_eV": {"r²SCAN": 4.12, "r²SCAN+rVV10": 3.9, "PBEsol": 3.84}, "mean_from_the_free_atom_eV": {"r²SCAN": 0.25, "r²SCAN+rVV10": -0.16, "PBEsol": -0.31, "HSE06": -0.21, "DD-PBE0": -0.78}, "r²SCAN_lowest_sites": {"cell 1": {"from_its_crystal_eV": 4.23, "charge_correction_in_that_eV": 1.56, "film's_bonds_changed": {"broken": {"B–O": 1}, "made": {"B–O": 1}}, "neighbours_Å": "O 1.78, O 2.19, O 2.40", "guest's_Bader_charge_e": 1.47, "cell's_moment_μB": 0, "lowest_empty_level": {"over_the_film's_valence_edge_eV": 2.56, "share_on_the_guest": 0.66}, "atoms_within_3.6_Å_of_the_guest_xyz": "O -0.96 -1.07 -1.06; O -0.77 1.73 -1.10; O -1.64 1.28 1.19; Si -2.02 2.20 -0.13; B -2.00 -1.65 -1.69; O 1.74 -2.62 0.89; O 1.63 2.39 -1.64; Si 0.17 2.44 -2.29"}, "cell 2": {"from_its_crystal_eV": 4.02, "charge_correction_in_that_eV": 1.68, "film's_bonds_changed": "none", "neighbours_Å": "O 2.02, O 2.04, O 2.37", "guest's_Bader_charge_e": 1.48, "cell's_moment_μB": 0, "lowest_empty_level": {"over_the_film's_valence_edge_eV": 2.22, "share_on_the_guest": 0.64}, "atoms_within_3.6_Å_of_the_guest_xyz": "O -1.72 0.47 0.94; O 0.57 -0.70 1.83; O 0.25 -2.36 0.08; O -2.35 0.45 -1.29; B -2.73 0.75 -0.04; Si 0.99 -2.33 1.54; O 2.19 1.97 0.35; B 1.18 0.04 2.90; B -2.08 0.53 2.37; O 1.37 1.35 2.70"}}}}, "charges_with_no_value": {"+3": "In r²SCAN a hole lies in the film, or in a new bond between its anions, in most or all of the cells."}, "doubts": ["Some of these results are doubtful; see the notes after them."], "notes_on_the_results": {"doubts": ["No lower charge than the stablest was tried."]}, "run_times": ["the guest's starting places, by geometry alone, 2 runs: 13 s each on 4 vCPUs (AMD EPYC 9755).", "relaxations with a learned potential, and not DFT, 16 runs (111 atoms): 7 to 26 s each on one shared H100.", "relaxations at each charge, in r²SCAN at the searches' cutoff, in our DFT code, 2 runs (111 atoms): 154 to 190 s each on one H100.", "single points in r²SCAN, then r²SCAN+rVV10, then PBEsol, with the search for lower states, in our DFT code, 8 runs (110 to 111 atoms): 58 to 247 s each on 8 vCPUs (AMD EPYC, AMD EPYC 9755).", "single points in HSE06, then DD-PBE0, with the search for lower states, in our DFT code, 2 runs (110 atoms): 16 to 19 s each on one H200.", "single points in HSE06, then DD-PBE0, with the search for lower states, in our DFT code, 6 runs (111 atoms): 15 to 40 s each on one H100.", "relaxations of the film with the guest taken out, in r²SCAN at the searches' cutoff, in our DFT code, 2 runs (110 atoms): 454 to 518 s each on 4 vCPUs (AMD EPYC 9755).", "single points in r²SCAN, with the search for lower states, in our DFT code (110 atoms): 76 s on 8 vCPUs (AMD EPYC 9755).", "the free atom in r²SCAN, in our DFT code (1 atoms): 193 s on 8 vCPUs (AMD EPYC).", "the free atom in r²SCAN+rVV10, in our DFT code (1 atoms): 156 s on 8 vCPUs (AMD EPYC).", "the free atom in PBEsol, in our DFT code (1 atoms): 48 s on 8 vCPUs (AMD EPYC).", "the free atom in HSE06, in our DFT code (1 atoms): 116 s on 8 vCPUs (AMD EPYC).", "the free atom in DD-PBE0, in our DFT code (1 atoms): 111 s on 8 vCPUs (AMD EPYC).", "the guest's own crystal, relaxed in r²SCAN, in our DFT code (2 atoms): 9 s on 8 vCPUs (AMD EPYC).", "the guest's own crystal, relaxed in r²SCAN+rVV10, in our DFT code (2 atoms): 16 s on 8 vCPUs (AMD EPYC).", "the guest's own crystal, relaxed in PBEsol, in our DFT code (2 atoms): 8 s on 8 vCPUs (AMD EPYC)."]}